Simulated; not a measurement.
{"formula": "BaZnS2", "space_group": "Pnma", "property": "effective masses", "method": {"name": "r²SCAN+rVV10 without spin–orbit coupling or phonons, as the bare bands' conductivity masses, averaged over each edge's carriers at 300 K", "program": "The DFT code and BoltzTraP2 26.3.1", "known_error": "In our tests against HSE06 with spin–orbit coupling, r²SCAN's mean masses were 8% off for the electrons of 12 semiconductors and 13% off for the holes of nine, which were mostly too light."}, "notes": ["A carrier's mass is the harmonic mean over directions.", "The distance to the next band is the least at one k-point, among the states within 0.1 eV of the edge.", "The remaining notes are on the crystal's structure and ground state.", "The gap in r²SCAN+rVV10 is typically 20 to 30% too narrow, by our tests."], "structure": {"cell": {"a": 7.008, "b": 4.023, "c": 13.862}, "sites": [["Ba", "4c", 0.2316, 0.25, 0.1272], ["Zn", "4c", 0.2569, 0.25, 0.8617], ["S", "4c", 0.0125, 0.25, 0.7454], ["S", "4c", 0.2553, 0.25, 0.4494]], "relaxed_in": "r²SCAN+rVV10", "starting_structure": "a calculated one from the Open Quantum Materials Database"}, "values": {"electron_mass_mₑ": 0.46, "electron_masses_by_direction_mₑ": {"along b": 0.3, "along c": 0.5, "along a": 0.81}, "electron_density_of_states_mass_mₑ": 0.48, "effective_density_of_conduction_states_at_300_K_per_cm3": 8.5e+18, "conduction_bottom_at": "Γ", "distance_to_the_next_conduction_band_eV": 0.38, "hole_mass_mₑ": 0.72, "hole_masses_by_direction_mₑ": {"along a": 0.28, "along c": 2.6, "along b": 3.8}, "hole_density_of_states_mass_mₑ": 1.3, "effective_density_of_valence_states_at_300_K_per_cm3": 3.8e+19, "valence_top_at": "Γ", "distance_to_the_next_valence_band_eV": 0.0}, "ground_state": {"method": "r²SCAN+rVV10", "program": "dft", "energy_above_hull_meV_per_atom": 27, "magnetic_order": "none"}, "run_times": {"this_property": ["r²SCAN+rVV10 single point with band energies, 6 runs (16 atoms, 24 k-points): from 9 s (bands at 36 k-points) to 45 s (bands at 320 k-points) on 16 vCPUs (AMD EPYC), summing to 2.5 min.", "BoltzTraP2, band interpolation and Boltzmann transport (16 atoms, 6 bands, 567 irreducible k-points): 17 s on 4 vCPUs (AMD EPYC).", "Together these used 42 vCPU-minutes."]}}